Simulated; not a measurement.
{"formula": "Ta4Ru5Ge", "space_group": "P4/mmm", "property": "optical response and colour of a metal", "method": {"name": "r²SCAN", "program": "dft", "known_error": "In our tests on 21 metals, its reflectance near 633 nm missed the measured one by 4 percentage points in the median, but by 19 to 28 in copper, TiN and AuAl₂, and in an earlier test by 38 in VN."}, "notes": ["The spectrum is that of independent particles, without local fields or spin–orbit coupling. The free electrons' damping isn't calculated, but taken as 0.1 eV. The transitions between bands are smeared by 0.1 eV, and their lifetimes, which would smooth peaks and dips, are left out.", "A reflectance is a flat surface's at normal incidence, and the colour is that of its mirror reflection in daylight. They and ε are means over polarisations. The film is free-standing and has that mean ε, and the sunlight is AM1.5G. The sphere is far smaller than the wavelength, and a value for a range is a mean over photon energy. The dip is the lowest clear local minimum from 390 to 750 nm, and its place is only rough.", "The lowest plasmon is taken as the first energy at which ε₁ rises through zero with an ε₂ under 2, or under 5 if that zero is sharp. The strongest peak of energy loss can lie far higher. Over 8 eV ε₁ often grazes zero, so the plasmon can be many eV wide, and another zero could have counted. Its energy hasn't been tested against measurement."], "structure": {"cell": {"a": 3.042, "c": 16.524}, "sites": [["Ta", "2g", 0, 0, 0.1037], ["Ta", "2g", 0, 0, 0.3076], ["Ru", "1c", 0.5, 0.5, 0], ["Ru", "2h", 0.5, 0.5, 0.2106], ["Ru", "2h", 0.5, 0.5, 0.4106], ["Ge", "1b", 0, 0, 0.5]], "relaxed_in": "r²SCAN", "starting_structure": "a calculated one from the Alexandria database"}, "values": {"unscreened_plasma_energy_of_free_electrons_eV": 4.67, "least_unscreened_plasma_energy_over_polarisations_eV": 2.61, "polarisation_of_plasmon_and_onset": "across c", "lowest_plasmon_eV": 16.5, "interband_onset_eV": null, "reflectance_percent": {"450 nm": 55, "550 nm": 51, "633 nm": 49, "650 nm": 49}, "permittivity_at_633_nm": {"ε1": 9.5, "ε2": 21}, "dip_in_reflectance": {"wavelength_nm": 630, "reflectance_percent": 49}, "interband_ε2": {"0.5 eV": 110, "0.75 eV": 42, "1 eV": 23, "1.25 eV": 24, "1.5 eV": 21, "2 eV": 21, "3 eV": 24, "5 eV": 15}, "colour_CIELAB": {"L*": 77, "a*": 0, "b*": -4, "C*": 4}, "sunlight_absorbed_by_an_opaque_piece_percent": 42, "daylight_through_a_10_nm_film_percent": 19, "width_of_hyperbolic_range_eV": 0.0, "absorption_of_a_small_sphere_in_water_um2_per_um3": {"400 to 700 nm": 8.4, "700 to 1350 nm": 5.7}, "mean_interband_ε2_from_800_to_2500_nm": 36}, "ground_state": {"method": "r²SCAN", "program": "dft", "energy_above_hull_meV_per_atom": 93, "magnetic_order": "none"}, "notes_on_the_results": {"notes": ["The free electrons' plasma energy is 4.67 eV (5.4 across c and 2.6 along c). The plasmon is given for light polarised across c, where the crystal conducts best. That polarisation's ε₁ first rises through zero at 1.04 eV, but with an ε₂ of 25 that is too damped to count as a plasmon. The lowest zero that is sharp, or has little loss, is the plasmon at 16.50 eV.", "Up to 8 eV, the mean ε₂ of the transitions between bands has a local peak of 27 at 2.7 eV. For light polarised across c, the ε₂ of the transitions between bands is already over 1 at 0.3 eV, the lowest energy that is looked at, so no onset is given. A clear window, in which it stays under 1 just above the plasmon, is looked for only where the plasmon lies under 5 eV.", "At 633 nm, depending on the polarisation, it reflects 52% across c and 43% along c, a contrast of 9 points.", "The absorption of a small sphere of it in water has no strong, clear peak between 0.5 and 5 eV, but rises to 37 μm² per μm³ by 5 eV. The sphere's plasmon needs ε₁ near −3.5 and a small ε₂.", "From 3.38 eV to 3.85 eV, ε₁ is negative for one polarisation and positive for another, and that is the widest of several such stretches. But to count as hyperbolic it has to be larger in size than ε₂ in both, and no such range is 0.05 eV wide. Within that stretch it comes nearest at 3.51 eV, where ε is −4.1 + 25i across c and 4.2 + 27i along c."]}, "run_times": {"this_property": ["r²SCAN single point with independent-particle optics (10 atoms, 392 k-points, 168 bands, k·p interpolation between the k-points): 66 s on 4 vCPUs (AMD EPYC)."]}}